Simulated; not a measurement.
{"formula": "AlAsSe4", "space_group": "C2/c", "property": "spin–orbit splittings at the band edges", "method": {"name": "r²SCAN with spin–orbit coupling", "program": "dft", "known_error": "In our tests on 11 semiconductors with no atom heavier than tellurium, r²SCAN's split-off energies were typically 5% under the measured ones (in Carrier and Wei, arXiv:cond-mat/0403409), while its gaps are usually too narrow, and its spin splittings have had only one test against measurement (Sakano et al., arXiv:1205.3005)."}, "notes": ["The bands, and so the gap, were made self-consistent with spin–orbit coupling, with no atom moved.", "The crystal has an inversion, which with time reversal keeps every level twofold, so no band's spins are split.", "Coordinates of k are in the reciprocal axes of the conventional cell."], "caution": "The crystal's structure or ground state is in some doubt; see the notes after the results.", "structure": {"cell": {"a": 11.114, "b": 6.127, "c": 11.17, "beta": 113.77}, "sites": [["Al", "4e", 0, 0.0677, 0.25], ["As", "4e", 0, 0.5663, 0.25], ["Se", "8f", 0.0464, 0.1906, 0.925], ["Se", "8f", 0.1757, 0.3264, 0.2941]], "relaxed_in": "r²SCAN+rVV10", "starting_structure": "a calculated one from the Alexandria database"}, "values": {"r²SCAN_gap_without_the_coupling_eV": 1.0, "r²SCAN_gap_with_the_coupling_eV": 1.0, "valence_top_at": "Γ", "conduction_bottom_at": "zone-boundary point k = (1, 0, 0)", "valence_spin_splitting_meV": 0, "valence_spin_splitting_coefficient_α_eV_Å": 0, "conduction_spin_splitting_meV": 0, "conduction_spin_splitting_coefficient_α_eV_Å": 0}, "ground_state": {"method": "r²SCAN+rVV10", "program": "dft", "energy_above_hull_meV_per_atom": 110, "magnetic_order": "none"}, "notes_on_the_results": {"notes": ["Without the coupling, neither edge is a threefold level that lies clear of the other bands, so no split-off energy is given.", "The remaining notes are on the crystal's structure and ground state.", "The crystal's relaxation began in space group P-1 with 12 atoms in the primitive cell, and ended within 0.03 Å of the higher symmetry of space group C2/c.", "At its size, the gap in r²SCAN+rVV10 is typically 20 to 40% too narrow, by our tests, and can be under half the real one."]}, "run_times": {"this_property": ["r²SCAN single point (12 atoms, 32 k-points): 14 s on 4 vCPUs (AMD EPYC).", "r²SCAN single point (12 atoms, 108 k-points): 12 s on 16 vCPUs (AMD EPYC).", "r²SCAN single point with band energies (12 atoms, 32 k-points, bands at 111 k-points): 14 s on 16 vCPUs (AMD EPYC).", "r²SCAN single point with band energies (12 atoms, 32 k-points, bands at 22 k-points): 13 s on 4 vCPUs (AMD EPYC).", "r²SCAN+SOC single point with band energies (12 atoms, 32 k-points, with a search for the band edges over many further k-points): 19 s on 16 vCPUs (AMD EPYC).", "Together these used 14 vCPU-minutes."]}}